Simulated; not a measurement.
{"series": "Ni(CH2CHCH2)(CH2CHCH)* → Ni(CH2CHCH2)* + CH2CHCH*, on the clean faces of conductors", "what_changes": "the face", "about": "These values are gathered from the members' own records, and the series may have further members that aren't given here. A pair of members is compared in the methods that have both. The methods disagree on it if two put it in opposite orders, each by more than any stated margin, and it's otherwise too close to tell if one is within that margin. Signs are counted likewise. A percentage is null where the mean size is within the margin. Agreement between methods doesn't show that they're right.", "quantities": [{"quantity": "the reaction's energy, in eV", "methods_and_checks": ["Plane-wave PAW DFT. rev-vdW-DF2 made the structures and vibrations, from starts that learned potentials proposed, and r²SCAN+rVV10, optB88-vdW and RPBE are single points on those structures. optB88-vdW is close kin to rev-vdW-DF2, so their agreement shows little, and RPBE has no dispersion, so it binds large fragments too weakly. A star marks what is adsorbed. Each fragment is alone in its cell on a clean face, where a film that grows is crowded and rough. Energies are electronic, with no zero-point energy unless they say so. Against 9 binding energies of H, O and small molecules on Ru, Rh and Ir, derived from measurements, the mean absolute error was 0.33 eV (29% of the mean size) in rev-vdW-DF2, 0.49 (43%) in r²SCAN+rVV10, 0.33 (29%) in optB88-vdW and 0.29 (25%) in RPBE. In rev-vdW-DF2, all of them were too strong. RPBE's error is mostly that of NH₃ and two alkanes, which it binds too weakly or not at all. In rev-vdW-DF2, 7 differences between them of over 0.2 eV (0.61 on average) were 25% off, and 100% had the right sign. So rev-vdW-DF2 missed our pass mark (0.2 eV and 25%, with differences under 50% off and 85% right in sign). Trends between faces are barely tested. No measured case had a halogen, a precursor or a large ligand, or was on Mo or a compound. In all 26 whole reactions that were checked against tabulated enthalpies (of metal halides, carbonyls and RuO₄), all four methods put the way from the gaseous precursor to the film too far uphill, by a mean 1.6 to 1.9 eV a molecule (47% to 57% of the mean size). Their spread doesn't show this error, and how it's shared among the steps is unknown."], "members": [{"member": "Ni(111)", "rev-vdW-DF2": 0.31, "r²SCAN+rVV10": 0.43, "optB88-vdW": 0.3, "RPBE": 0.16}, {"member": "NiAl(100)", "rev-vdW-DF2": -0.4, "r²SCAN+rVV10": -0.3, "optB88-vdW": -0.42, "RPBE": -0.49}, {"member": "NiAl(110)", "rev-vdW-DF2": 0.2, "r²SCAN+rVV10": 0.2, "optB88-vdW": 0.11, "RPBE": 0.22}, {"member": "NiSi(010)", "rev-vdW-DF2": -0.98, "r²SCAN+rVV10": -1.19, "optB88-vdW": -0.84, "RPBE": -0.94}, {"member": "NiSi(111)", "rev-vdW-DF2": -0.59, "r²SCAN+rVV10": -0.68, "optB88-vdW": -0.56, "RPBE": -0.57}, {"member": "NiSi₂(111)", "rev-vdW-DF2": -0.49, "r²SCAN+rVV10": -0.54, "optB88-vdW": -0.45, "RPBE": -0.62}, {"member": "Ni₂Al₃(10-11)", "rev-vdW-DF2": -0.05, "r²SCAN+rVV10": -0.06, "optB88-vdW": -0.07, "RPBE": -0.16}, {"member": "δ-Ni₂Si(100)", "rev-vdW-DF2": 0.01, "r²SCAN+rVV10": -0.09, "optB88-vdW": 0.0, "RPBE": -0.08}], "agreement": {"margin": 0.05, "all methods but RPBE": {"on_each_member's_sign": {"agree": 6, "disagree": 0, "too_close_to_tell": 2}, "on_each_pair's_order": {"agree": 26, "disagree": 0, "too_close_to_tell": 2}}, "all methods": {"on_each_member's_sign": {"agree": 6, "disagree": 0, "too_close_to_tell": 2}, "on_each_pair's_order": {"agree": 24, "disagree": 1, "too_close_to_tell": 3}}, "r²SCAN+rVV10 against rev-vdW-DF2": {"on_each_member's_sign": {"agree": 6, "disagree": 0, "too_close_to_tell": 2}, "on_each_pair's_order": {"agree": 27, "disagree": 0, "too_close_to_tell": 1}, "mean_difference": -0.03, "mean_absolute_difference_as_percent_of_the_mean_size": 22.4, "mean_absolute_difference_in_changes_between_members_as_percent_of_their_mean_size": 24.4}, "optB88-vdW against rev-vdW-DF2": {"on_each_member's_sign": {"agree": 6, "disagree": 0, "too_close_to_tell": 2}, "on_each_pair's_order": {"agree": 27, "disagree": 0, "too_close_to_tell": 1}, "mean_difference": 0.0075, "mean_absolute_difference_as_percent_of_the_mean_size": 11.9, "mean_absolute_difference_in_changes_between_members_as_percent_of_their_mean_size": 13.9}, "RPBE against rev-vdW-DF2": {"on_each_member's_sign": {"agree": 6, "disagree": 0, "too_close_to_tell": 2}, "on_each_pair's_order": {"agree": 26, "disagree": 1, "too_close_to_tell": 1}, "mean_difference": -0.0612, "mean_absolute_difference_as_percent_of_the_mean_size": 21.5, "mean_absolute_difference_in_changes_between_members_as_percent_of_their_mean_size": 16.7}}}, {"quantity": "the barrier, as the rise from the reactants to the highest of them, the top and the products, in eV", "methods_and_checks": ["Plane-wave PAW DFT. rev-vdW-DF2 made the structures and vibrations, from starts that learned potentials proposed, and r²SCAN+rVV10, optB88-vdW and RPBE are single points on those structures. optB88-vdW is close kin to rev-vdW-DF2, so their agreement shows little, and RPBE has no dispersion, so it binds large fragments too weakly. A star marks what is adsorbed. Each fragment is alone in its cell on a clean face, where a film that grows is crowded and rough. Energies are electronic, with no zero-point energy unless they say so. Against 15 barriers of small molecules on Ru, Rh, Ir and NiAl, derived from measurements (three are those of functionals that match molecular beams, one of them RPBE), the mean absolute error was 0.41 eV (46% of the mean size) in rev-vdW-DF2, 0.50 (55%) in r²SCAN+rVV10, 0.35 (39%) in optB88-vdW and 0.16 (18%) in RPBE. On average rev-vdW-DF2 put the 7 from the gas 0.56 eV (77%) too low, the 5 splittings on the surface 0.29 eV (31%) too low and the 3 recombinations 0.28 eV (22%) too high. In rev-vdW-DF2, 29 differences between them of over 0.2 eV (0.87 on average) were 58% off, and 86% had the right sign. So rev-vdW-DF2 missed our pass mark (0.2 eV and 25%, with differences under 50% off and 85% right in sign). RPBE met it. Trends between faces are barely tested. No measured case had a halogen, a precursor or a large ligand, or was on Mo or a silicide. In all 26 whole reactions that were checked against tabulated enthalpies (of metal halides, carbonyls and RuO₄), all four methods put the way from the gaseous precursor to the film too far uphill, by a mean 1.6 to 1.9 eV a molecule (47% to 57% of the mean size). Their spread doesn't show this error, and how it's shared among the steps is unknown."], "members": [{"member": "Ni(111)", "note": "On a rigid slab the saddle has no imaginary mode, so its lowest one is left out of the rates.", "rev-vdW-DF2": 0.48, "r²SCAN+rVV10": 0.43, "optB88-vdW": 0.52, "RPBE": 0.76}, {"member": "NiAl(100)", "rev-vdW-DF2": 0.65, "r²SCAN+rVV10": 0.86, "optB88-vdW": 0.55, "RPBE": 0.59}, {"member": "NiAl(110)", "note": "On a rigid slab the saddle has no imaginary mode, so its lowest one is left out of the rates.", "rev-vdW-DF2": 0.64, "r²SCAN+rVV10": 0.66, "optB88-vdW": 0.53, "RPBE": 0.69}, {"member": "NiSi(010)", "rev-vdW-DF2": 0.6, "r²SCAN+rVV10": 0.67, "optB88-vdW": 0.65, "RPBE": 0.58}, {"member": "NiSi(111)", "rev-vdW-DF2": 0.04, "r²SCAN+rVV10": 0.02, "optB88-vdW": 0.05, "RPBE": 0.06}, {"member": "NiSi₂(111)", "rev-vdW-DF2": 0.2, "r²SCAN+rVV10": 0.19, "optB88-vdW": 0.2, "RPBE": 0.19}, {"member": "Ni₂Al₃(10-11)", "note": "On a rigid slab the saddle has no imaginary mode, so its lowest one is left out of the rates. ", "rev-vdW-DF2": 0.43, "r²SCAN+rVV10": 0.48, "optB88-vdW": 0.38, "RPBE": 0.46}, {"member": "δ-Ni₂Si(100)", "note": "On a rigid slab the saddle has no imaginary mode, so its lowest one is left out of the rates.", "rev-vdW-DF2": 0.41, "r²SCAN+rVV10": 0.43, "optB88-vdW": 0.37, "RPBE": 0.42}], "agreement": {"margin": 0.05, "all methods but RPBE": {"on_each_member's_sign": {"agree": 7, "disagree": 0, "too_close_to_tell": 1}, "on_each_pair's_order": {"agree": 20, "disagree": 1, "too_close_to_tell": 7}}, "all methods": {"on_each_member's_sign": {"agree": 7, "disagree": 0, "too_close_to_tell": 1}, "on_each_pair's_order": {"agree": 19, "disagree": 6, "too_close_to_tell": 3}}, "r²SCAN+rVV10 against rev-vdW-DF2": {"on_each_member's_sign": {"agree": 7, "disagree": 0, "too_close_to_tell": 1}, "on_each_pair's_order": {"agree": 22, "disagree": 0, "too_close_to_tell": 6}, "mean_difference": 0.0363, "mean_absolute_difference_as_percent_of_the_mean_size": 13.0, "mean_absolute_difference_in_changes_between_members_as_percent_of_their_mean_size": 34.6}, "optB88-vdW against rev-vdW-DF2": {"on_each_member's_sign": {"agree": 7, "disagree": 0, "too_close_to_tell": 1}, "on_each_pair's_order": {"agree": 21, "disagree": 0, "too_close_to_tell": 7}, "mean_difference": -0.025, "mean_absolute_difference_as_percent_of_the_mean_size": 11.6, "mean_absolute_difference_in_changes_between_members_as_percent_of_their_mean_size": 28.8}, "RPBE against rev-vdW-DF2": {"on_each_member's_sign": {"agree": 7, "disagree": 0, "too_close_to_tell": 1}, "on_each_pair's_order": {"agree": 20, "disagree": 3, "too_close_to_tell": 5}, "mean_difference": 0.0375, "mean_absolute_difference_as_percent_of_the_mean_size": 13.9, "mean_absolute_difference_in_changes_between_members_as_percent_of_their_mean_size": 40.3}}}]}